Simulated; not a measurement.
{"material": "amorphous Ho₀.₇Si₀.₃O₁.₆₅ on GaN", "family": "amorphous insulators on GaN and silicon carbide", "design": {"channel": "GaN", "host": "Ho", "guest": "Si", "share": 0.3, "nitrogen": 0}, "what": "one periodic stack of amorphous Ho₀.₇Si₀.₃O₁.₆₅ and GaN(0001), with two interfaces", "formula": "Ga120Ho28H18N120O75Si12", "method": "Quenched from the melt with the learned potential PET-MAD, and partly relaxed in r²SCAN (our DFT code) with the channel's inner planes held. The barriers use this stack's line-up, HSE06 edges for the channel, and dielectric-dependent PBE0 edges for the vibrating glass. The channel is two mirrored halves, whose backs are capped with hydrogen and face each other across a gap.", "check_against_measurements": {"summary": "Barriers for holes were compared with 18 photoemission values from three groups, mostly of simple oxides on GaN. A change of insulator within one group's values was 0.63 eV off, against 1.03 eV for predicting no change, but among the metal oxides alone it was hardly better than predicting no change. Barriers for electrons failed the same check (1.6 eV off, no better than no change), and oxynitrides, the interface's own dipole and the other properties are unchecked.", "properties": {"barrier for holes": {"bar": "missed, with an error in a change of 0.63 eV, where 0.5 was allowed and predicting no change gives 1.03", "least_change_taken_as_resolved": "0.65 eV"}}, "failed": {"barrier for electrons": "an error in a change of 1.63 eV, against a bar of 0.50 and 1.60 for predicting no change"}}, "known_limit": "Against 12 measured cases on GaN and SiC, ten of this method's conduction edges were within about 0.8 eV, as often high as low. MgO's was about 3 eV too low, and that of an oxide of Al and Ti 1.5 eV too high. So a change in the barrier for electrons between insulators was no better than predicting none. Where our DFT code holds a lanthanide's 4f shell in the core, it uses pslibrary's PAW files with an added f projector. That projector was set by agreement with VASP, so a repeat in VASP isn't wholly independent.", "caveats": ["The learned potential treated Ho as Y. DFT has Ho with its 4f shell in the core, so the edges leave out any 4f levels.", "By our own rule, a cell is partly crystallised if its cations' strongest Bragg peak is over half a perfect crystal's. Glassy ones have 0.15 to 0.4 of it, and some lie between.", "The hybrid's gaps of these glasses can miss those of real films by about 2 eV either way. Silica's is 9.9 eV against a measured 8.9 (Afanas'ev and Stesmans, 2000), and MgO's barriers on GaN are 2.3 eV for holes and 0.1 for electrons, against a measured 1.2 and 2.8 (Supardan and colleagues, 2019)."], "quench_ps": 13.8, "partly_crystallised": false, "strongest_bragg_peak_of_the_cations": 0.307, "barriers_ev": {"electrons": 2.031, "holes": 1.179}, "r2scan_gap_at_one_k_point_ev": 2.239, "largest_force_left_ev_angstrom": 0.115, "structure_from_learned_potential": {"lattice_angstrom": [[9.567, 5.524, 0.0], [-9.567, 5.524, 0.0], [0.0, 0.0, 45.753]], "sites_fractional": [["Ga", 0.9991, 0.4957, 0.6106], ["Ga", 0.1697, 0.8305, 0.6137], ["Ga", 0.9979, 0.9931, 0.615], ["Ga", 0.1703, 0.3321, 0.6115], ["Ga", 0.3267, 0.662, 0.6149], ["Ga", 0.3299, 0.1662, 0.6146], ["Ga", 0.5018, 0.5005, 0.613], ["Ga", 0.6625, 0.8294, 0.6124], ["Ga", 0.4974, 0.9995, 0.6153], ["Ga", 0.6663, 0.3285, 0.6129], ["Ga", 0.8347, 0.6644, 0.6144], ["Ga", 0.84, 0.1659, 0.6114], ["N", 0.1645, 0.6636, 0.5986], ["N", 0.3341, 0.0003, 0.5998], ["N", 0.1612, 0.1601, 0.5994], ["N", 0.3362, 0.5013, 0.599], ["N", 0.4939, 0.832, 0.6003], ["N", 0.5, 0.331, 0.5998], ["N", 0.6708, 0.6664, 0.5991], ["N", 0.8335, 0.9957, 0.5995], ["N", 0.668, 0.162, 0.6002], ["N", 0.8307, 0.4971, 0.5998], ["N", 0.0012, 0.8297, 0.6002], ["N", 0.0016, 0.3315, 0.597], ["Ga", 0.1673, 0.6669, 0.5563], ["Ga", 0.3337, 0.0002, 0.5571], ["Ga", 0.1656, 0.1651, 0.5568], ["Ga", 0.334, 0.5009, 0.5566], ["Ga", 0.4985, 0.8333, 0.5572], ["Ga", 0.4995, 0.3328, 0.5569], ["Ga", 0.6676, 0.6666, 0.5566], ["Ga", 0.834, 0.9992, 0.5567], ["Ga", 0.6663, 0.1654, 0.5568], ["Ga", 0.8327, 0.5001, 0.5566], ["Ga", 0.0003, 0.833, 0.5571], ["Ga", 0.0004, 0.3331, 0.5554], ["N", 0.0, 0.5, 0.5425], ["N", 0.1667, 0.8333, 0.5425], ["N", 0.0, 0.0, 0.5425], ["N", 0.1667, 0.3333, 0.5425], ["N", 0.3333, 0.6667, 0.5425], ["N", 0.3333, 0.1667, 0.5425], ["N", 0.5, 0.5, 0.5425], ["N", 0.6667, 0.8333, 0.5425], ["N", 0.5, 0.0, 0.5425], ["N", 0.6667, 0.3333, 0.5425], ["N", 0.8333, 0.6667, 0.5425], ["N", 0.8333, 0.1667, 0.5425], ["Ga", 0.0, 0.5, 0.4997], ["Ga", 0.1667, 0.8333, 0.4997], ["Ga", 0.0, 0.0, 0.4997], ["Ga", 0.1667, 0.3333, 0.4997], ["Ga", 0.3333, 0.6667, 0.4997], ["Ga", 0.3333, 0.1667, 0.4997], ["Ga", 0.5, 0.5, 0.4997], ["Ga", 0.6667, 0.8333, 0.4997], ["Ga", 0.5, 0.0, 0.4997], ["Ga", 0.6667, 0.3333, 0.4997], ["Ga", 0.8333, 0.6667, 0.4997], ["Ga", 0.8333, 0.1667, 0.4997], ["N", 0.1667, 0.6667, 0.4857], ["N", 0.3333, 1.0, 0.4857], ["N", 0.1667, 0.1667, 0.4857], ["N", 0.3333, 0.5, 0.4857], ["N", 0.5, 0.8333, 0.4857], ["N", 0.5, 0.3333, 0.4857], ["N", 0.6667, 0.6667, 0.4857], ["N", 0.8333, 1.0, 0.4857], ["N", 0.6667, 0.1667, 0.4857], ["N", 0.8333, 0.5, 0.4857], ["N", 0.0, 0.8333, 0.4857], ["N", 1.0, 0.3333, 0.4857], ["Ga", 0.1667, 0.6667, 0.443], ["Ga", 0.3333, 1.0, 0.443], ["Ga", 0.1667, 0.1667, 0.443], ["Ga", 0.3333, 0.5, 0.443], ["Ga", 0.5, 0.8333, 0.443], ["Ga", 0.5, 0.3333, 0.443], ["Ga", 0.6667, 0.6667, 0.443], ["Ga", 0.8333, 1.0, 0.443], ["Ga", 0.6667, 0.1667, 0.443], ["Ga", 0.8333, 0.5, 0.443], ["Ga", 0.0, 0.8333, 0.443], ["Ga", 1.0, 0.3333, 0.443], ["N", 0.0, 0.5, 0.429], ["N", 0.1667, 0.8333, 0.429], ["N", 0.0, 0.0, 0.429], ["N", 0.1667, 0.3333, 0.429], ["N", 0.3333, 0.6667, 0.429], ["N", 0.3333, 0.1667, 0.429], ["N", 0.5, 0.5, 0.429], ["N", 0.6667, 0.8333, 0.429], ["N", 0.5, 0.0, 0.429], ["N", 0.6667, 0.3333, 0.429], ["N", 0.8333, 0.6667, 0.429], ["N", 0.8333, 0.1667, 0.429], ["Ga", 0.0, 0.5, 0.3862], ["Ga", 0.1667, 0.8333, 0.3862], ["Ga", 0.0, 0.0, 0.3862], ["Ga", 0.1667, 0.3333, 0.3862], ["Ga", 0.3333, 0.6667, 0.3862], ["Ga", 0.3333, 0.1667, 0.3862], ["Ga", 0.5, 0.5, 0.3862], ["Ga", 0.6667, 0.8333, 0.3862], ["Ga", 0.5, 0.0, 0.3862], ["Ga", 0.6667, 0.3333, 0.3862], ["Ga", 0.8333, 0.6667, 0.3862], ["Ga", 0.8333, 0.1667, 0.3862], ["N", 0.1667, 0.6667, 0.3722], ["N", 0.3333, 1.0, 0.3722], ["N", 0.1667, 0.1667, 0.3722], ["N", 0.3333, 0.5, 0.3722], ["N", 0.5, 0.8333, 0.3722], ["N", 0.5, 0.3333, 0.3722], ["N", 0.6667, 0.6667, 0.3722], ["N", 0.8333, 1.0, 0.3722], ["N", 0.6667, 0.1667, 0.3722], ["N", 0.8333, 0.5, 0.3722], ["N", 0.0, 0.8333, 0.3722], ["N", 1.0, 0.3333, 0.3722], ["H", 0.3333, 1.0, 0.3499], ["H", 0.1667, 0.1667, 0.3499], ["H", 0.3333, 0.5, 0.3499], ["H", 0.5, 0.8333, 0.3499], ["H", 0.6667, 0.6667, 0.3499], ["H", 0.6667, 0.1667, 0.3499], ["H", 0.8333, 0.5, 0.3499], ["H", 0.0, 0.8333, 0.3499], ["H", 1.0, 0.3333, 0.3499], ["Ga", 0.9984, 0.4985, 0.9983], ["Ga", 0.1632, 0.8337, 0.0015], ["Ga", 0.0002, 0.0059, 0.0053], ["Ga", 0.164, 0.3359, 0.9994], ["Ga", 0.3264, 0.6636, 0.9967], ["Ga", 0.335, 0.1673, 0.9992], ["Ga", 0.4938, 0.4959, 0.9982], ["Ga", 0.6664, 0.8304, 0.9993], ["Ga", 0.5006, 0.9995, 0.0009], ["Ga", 0.665, 0.3318, 0.0034], ["Ga", 0.8337, 0.6691, 0.0038], ["Ga", 0.8331, 0.1677, 0.9976], ["N", 0.1638, 0.6665, 0.013], ["N", 0.3321, 0.9995, 0.0135], ["N", 0.1725, 0.1721, 0.0142], ["N", 0.3327, 0.5037, 0.0133], ["N", 0.496, 0.8297, 0.0123], ["N", 0.4971, 0.3326, 0.0142], ["N", 0.662, 0.6621, 0.0141], ["N", 0.8286, 0.0005, 0.0143], ["N", 0.6669, 0.1642, 0.0147], ["N", 0.8331, 0.5003, 0.0141], ["N", 0.0005, 0.8361, 0.0165], ["N", 0.9961, 0.3332, 0.0139], ["Ga", 0.1667, 0.6659, 0.0562], ["Ga", 0.3334, 0.0005, 0.0567], ["Ga", 0.169, 0.169, 0.057], ["Ga", 0.3336, 0.5011, 0.0559], ["Ga", 0.4989, 0.8319, 0.0558], ["Ga", 0.4991, 0.3337, 0.0569], ["Ga", 0.6649, 0.6658, 0.0567], ["Ga", 0.8313, 0.0004, 0.0569], ["Ga", 0.6675, 0.1657, 0.057], ["Ga", 0.8343, 0.4999, 0.0571], ["Ga", 0.0006, 0.8335, 0.0583], ["Ga", 0.9992, 0.333, 0.0562], ["N", 0.0, 0.5, 0.0708], ["N", 0.1667, 0.8333, 0.0708], ["N", 0.0, 0.0, 0.0708], ["N", 0.1667, 0.3333, 0.0708], ["N", 0.3333, 0.6667, 0.0708], ["N", 0.3333, 0.1667, 0.0708], ["N", 0.5, 0.5, 0.0708], ["N", 0.6667, 0.8333, 0.0708], ["N", 0.5, 0.0, 0.0708], ["N", 0.6667, 0.3333, 0.0708], ["N", 0.8333, 0.6667, 0.0708], ["N", 0.8333, 0.1667, 0.0708], ["Ga", 0.0, 0.5, 0.1135], ["Ga", 0.1667, 0.8333, 0.1135], ["Ga", 0.0, 0.0, 0.1135], ["Ga", 0.1667, 0.3333, 0.1135], ["Ga", 0.3333, 0.6667, 0.1135], ["Ga", 0.3333, 0.1667, 0.1135], ["Ga", 0.5, 0.5, 0.1135], ["Ga", 0.6667, 0.8333, 0.1135], ["Ga", 0.5, 0.0, 0.1135], ["Ga", 0.6667, 0.3333, 0.1135], ["Ga", 0.8333, 0.6667, 0.1135], ["Ga", 0.8333, 0.1667, 0.1135], ["N", 0.1667, 0.6667, 0.1275], ["N", 0.3333, 1.0, 0.1275], ["N", 0.1667, 0.1667, 0.1275], ["N", 0.3333, 0.5, 0.1275], ["N", 0.5, 0.8333, 0.1275], ["N", 0.5, 0.3333, 0.1275], ["N", 0.6667, 0.6667, 0.1275], ["N", 0.8333, 1.0, 0.1275], ["N", 0.6667, 0.1667, 0.1275], ["N", 0.8333, 0.5, 0.1275], ["N", 0.0, 0.8333, 0.1275], ["N", 1.0, 0.3333, 0.1275], ["Ga", 0.1667, 0.6667, 0.1703], ["Ga", 0.3333, 1.0, 0.1703], ["Ga", 0.1667, 0.1667, 0.1703], ["Ga", 0.3333, 0.5, 0.1703], ["Ga", 0.5, 0.8333, 0.1703], ["Ga", 0.5, 0.3333, 0.1703], ["Ga", 0.6667, 0.6667, 0.1703], ["Ga", 0.8333, 1.0, 0.1703], ["Ga", 0.6667, 0.1667, 0.1703], ["Ga", 0.8333, 0.5, 0.1703], ["Ga", 0.0, 0.8333, 0.1703], ["Ga", 1.0, 0.3333, 0.1703], ["N", 0.0, 0.5, 0.1843], ["N", 0.1667, 0.8333, 0.1843], ["N", 0.0, 0.0, 0.1843], ["N", 0.1667, 0.3333, 0.1843], ["N", 0.3333, 0.6667, 0.1843], ["N", 0.3333, 0.1667, 0.1843], ["N", 0.5, 0.5, 0.1843], ["N", 0.6667, 0.8333, 0.1843], ["N", 0.5, 0.0, 0.1843], ["N", 0.6667, 0.3333, 0.1843], ["N", 0.8333, 0.6667, 0.1843], ["N", 0.8333, 0.1667, 0.1843], ["Ga", 0.0, 0.5, 0.2271], ["Ga", 0.1667, 0.8333, 0.2271], ["Ga", 0.0, 0.0, 0.2271], ["Ga", 0.1667, 0.3333, 0.2271], ["Ga", 0.3333, 0.6667, 0.2271], ["Ga", 0.3333, 0.1667, 0.2271], ["Ga", 0.5, 0.5, 0.2271], ["Ga", 0.6667, 0.8333, 0.2271], ["Ga", 0.5, 0.0, 0.2271], ["Ga", 0.6667, 0.3333, 0.2271], ["Ga", 0.8333, 0.6667, 0.2271], ["Ga", 0.8333, 0.1667, 0.2271], ["N", 0.1667, 0.6667, 0.2411], ["N", 0.3333, 1.0, 0.2411], ["N", 0.1667, 0.1667, 0.2411], ["N", 0.3333, 0.5, 0.2411], ["N", 0.5, 0.8333, 0.2411], ["N", 0.5, 0.3333, 0.2411], ["N", 0.6667, 0.6667, 0.2411], ["N", 0.8333, 1.0, 0.2411], ["N", 0.6667, 0.1667, 0.2411], ["N", 0.8333, 0.5, 0.2411], ["N", 0.0, 0.8333, 0.2411], ["N", 1.0, 0.3333, 0.2411], ["H", 0.3333, 1.0, 0.2633], ["H", 0.1667, 0.1667, 0.2633], ["H", 0.3333, 0.5, 0.2633], ["H", 0.5, 0.8333, 0.2633], ["H", 0.6667, 0.6667, 0.2633], ["H", 0.6667, 0.1667, 0.2633], ["H", 0.8333, 0.5, 0.2633], ["H", 0.0, 0.8333, 0.2633], ["H", 1.0, 0.3333, 0.2633], ["O", 0.5219, 0.5216, 0.6525], ["O", 0.7066, 0.4596, 0.7311], ["O", 0.3779, 0.0542, 0.7841], ["O", 0.6461, 0.8311, 0.6517], ["O", 0.6614, 0.8144, 0.9594], ["O", 0.8653, 0.2199, 0.8962], ["Si", 0.6069, 0.1779, 0.6756], ["Ho", 0.134, 0.6719, 0.928], ["O", 0.2842, 0.6947, 0.7195], ["Ho", 0.4771, 0.6667, 0.6802], ["O", 0.0338, 0.3707, 0.6969], ["O", 0.8576, 0.7135, 0.9637], ["Ho", 0.002, 0.7069, 0.8163], ["O", 0.9753, 0.5253, 0.7375], ["O", 0.3058, 0.6715, 0.9554], ["O", 0.52, 0.2183, 0.6996], ["O", 0.497, 0.6421, 0.9121], ["Ho", 0.825, 0.3483, 0.9309], ["O", 0.6632, 0.1128, 0.7565], ["Ho", 0.7999, 0.2084, 0.7994], ["Si", 0.9277, 0.3366, 0.8697], ["O", 0.3381, 0.9937, 0.7313], ["O", 0.8586, 0.6472, 0.7706], ["Ho", 0.3038, 0.4437, 0.9274], ["Si", 0.3125, 0.8627, 0.8777], ["Ho", 0.5433, 0.2208, 0.7506], ["O", 0.5042, 0.0175, 0.9594], ["Si", 0.9028, 0.9621, 0.8317], ["O", 0.0145, 0.3204, 0.7699], ["O", 0.9437, 0.0593, 0.8609], ["Ho", 0.2099, 0.5749, 0.8514], ["O", 0.8373, 0.1753, 0.9574], ["O", 0.007, 0.0003, 0.9651], ["O", 0.3094, 0.4583, 0.8734], ["O", 0.2153, 0.8028, 0.8483], ["O", 0.6221, 0.0072, 0.8158], ["O", 0.8868, 0.1839, 0.6518], ["O", 0.8049, 0.7913, 0.6988], ["O", 0.9631, 0.9439, 0.656], ["Si", 0.0205, 0.3359, 0.6625], ["Si", 0.7729, 0.574, 0.88], ["Ho", 0.4807, 0.8919, 0.7367], ["O", 0.9994, 0.4667, 0.6506], ["O", 0.5125, 0.5335, 0.7117], ["O", 0.8765, 0.599, 0.8533], ["Si", 0.9919, 0.8558, 0.9518], ["O", 0.8055, 0.5291, 0.9121], ["Ho", 0.7028, 0.0237, 0.8633], ["O", 0.2594, 0.2971, 0.8107], ["O", 0.162, 0.3457, 0.9607], ["O", 0.4644, 0.9872, 0.8655], ["O", 0.1602, 0.3427, 0.651], ["O", 0.1148, 0.5883, 0.8094], ["Ho", 0.3899, 0.8994, 0.814], ["Ho", 0.5904, 0.7829, 0.8014], ["O", 0.4397, 0.3388, 0.7677], ["O", 0.171, 0.806, 0.7751], ["Ho", 0.0961, 0.184, 0.7769], ["Ho", 0.5109, 0.8324, 0.9314], ["O", 0.6734, 0.3173, 0.6544], ["Ho", 0.5337, 0.6193, 0.8657], ["O", 0.0013, 0.9028, 0.8217], ["O", 0.2446, 0.8966, 0.9053], ["O", 0.8517, 0.6583, 0.6567], ["O", 0.9885, 0.5091, 0.9581], ["O", 0.3113, 0.7262, 0.8931], ["O", 0.132, 0.015, 0.7584], ["Ho", 0.1754, 0.2405, 0.8602], ["O", 0.3046, 0.6549, 0.6551], ["Si", 0.5189, 0.1659, 0.9475], ["O", 0.9111, 0.0702, 0.8045], ["Si", 0.8388, 0.5074, 0.7543], ["O", 0.7017, 0.7833, 0.7629], ["O", 0.1369, 0.2127, 0.9091], ["O", 0.3128, 0.1602, 0.8756], ["Si", 0.428, 0.3654, 0.803], ["O", 0.4865, 0.4808, 0.958], ["O", 0.1279, 0.8378, 0.9602], ["Ho", 0.1735, 0.602, 0.764], ["O", 0.7368, 0.8484, 0.838], ["O", 0.5129, 0.54, 0.8043], ["O", 0.4966, 0.2939, 0.8218], ["O", 0.4092, 0.7724, 0.7775], ["O", 0.564, 0.1937, 0.9138], ["Ho", 0.2805, 0.0089, 0.6814], ["O", 0.693, 0.9437, 0.9049], ["Ho", 0.2221, 0.0747, 0.9171], ["Si", 0.9261, 0.8048, 0.6759], ["O", 0.6074, 0.4559, 0.8727], ["O", 0.4337, 0.7214, 0.8385], ["O", 0.771, 0.3714, 0.776], ["O", 0.496, 0.0378, 0.6572], ["O", 0.5919, 0.8539, 0.7066], ["Ho", 0.8823, 0.2504, 0.7302], ["O", 0.3091, 0.1631, 0.6536], ["O", 0.0497, 0.8313, 0.6996], ["O", 0.9928, 0.895, 0.9182], ["O", 0.371, 0.1604, 0.9571], ["O", 0.7447, 0.7019, 0.8877], ["Ho", 0.9062, 0.8702, 0.7413], ["O", 0.7153, 0.1522, 0.6945], ["O", 0.6501, 0.3024, 0.9633], ["O", 0.015, 0.4825, 0.8892], ["O", 0.7784, 0.2676, 0.8501], ["Ho", 0.6238, 0.4627, 0.6832], ["Ho", 0.7822, 0.9827, 0.6825], ["Ho", 0.5954, 0.5618, 0.7536], ["O", 0.9222, 0.0723, 0.7301], ["Ho", 0.1348, 0.6418, 0.6834], ["O", 0.0419, 0.3418, 0.847], ["Si", 0.2461, 0.9639, 0.7619], ["Ho", 0.6722, 0.6394, 0.9338], ["O", 0.1807, 0.8228, 0.6537], ["Ho", 0.9097, 0.0755, 0.9245], ["Ho", 0.5265, 0.2352, 0.8647]]}, "structure_after_r2scan": {"lattice_angstrom": [[9.567, 5.524, 0.0], [-9.567, 5.524, 0.0], [0.0, 0.0, 45.753]], "sites_fractional": [["Ga", 0.0005, 0.4964, 0.6108], ["Ga", 0.1722, 0.8324, 0.6138], ["Ga", 0.9983, 0.9942, 0.6148], ["Ga", 0.1714, 0.3329, 0.6118], ["Ga", 0.33, 0.6631, 0.615], ["Ga", 0.3301, 0.1662, 0.6147], ["Ga", 0.5045, 0.5013, 0.6138], ["Ga", 0.664, 0.8308, 0.6126], ["Ga", 0.4992, 0.0018, 0.6155], ["Ga", 0.6677, 0.3301, 0.6133], ["Ga", 0.8369, 0.6659, 0.6145], ["Ga", 0.8415, 0.1672, 0.6116], ["N", 0.1666, 0.6645, 0.599], ["N", 0.3359, 0.0015, 0.5998], ["N", 0.1621, 0.1612, 0.5994], ["N", 0.3384, 0.5018, 0.5993], ["N", 0.4954, 0.8338, 0.6003], ["N", 0.5011, 0.3315, 0.6002], ["N", 0.6726, 0.6676, 0.5993], ["N", 0.8344, 0.9971, 0.5994], ["N", 0.6697, 0.1639, 0.6004], ["N", 0.8325, 0.4983, 0.5999], ["N", 0.0034, 0.831, 0.6002], ["N", 0.0032, 0.3327, 0.5971], ["Ga", 0.1675, 0.667, 0.5566], ["Ga", 0.334, 0.0004, 0.5572], ["Ga", 0.1657, 0.1654, 0.5569], ["Ga", 0.3344, 0.501, 0.5568], ["Ga", 0.4986, 0.8336, 0.5573], ["Ga", 0.4995, 0.333, 0.5572], ["Ga", 0.6677, 0.6667, 0.5568], ["Ga", 0.834, 0.9994, 0.5567], ["Ga", 0.6665, 0.1656, 0.557], ["Ga", 0.8329, 0.5002, 0.5567], ["Ga", 0.0006, 0.8332, 0.5572], ["Ga", 0.0007, 0.3332, 0.5555], ["N", 0.0, 0.5, 0.5425], ["N", 0.1667, 0.8333, 0.5425], ["N", 0.0, 0.0, 0.5425], ["N", 0.1667, 0.3333, 0.5425], ["N", 0.3333, 0.6667, 0.5425], ["N", 0.3333, 0.1667, 0.5425], ["N", 0.5, 0.5, 0.5425], ["N", 0.6667, 0.8333, 0.5425], ["N", 0.5, 0.0, 0.5425], ["N", 0.6667, 0.3333, 0.5425], ["N", 0.8333, 0.6667, 0.5425], ["N", 0.8333, 0.1667, 0.5425], ["Ga", 0.0, 0.5, 0.4997], ["Ga", 0.1667, 0.8333, 0.4997], ["Ga", 0.0, 0.0, 0.4997], ["Ga", 0.1667, 0.3333, 0.4997], ["Ga", 0.3333, 0.6667, 0.4997], ["Ga", 0.3333, 0.1667, 0.4997], ["Ga", 0.5, 0.5, 0.4997], ["Ga", 0.6667, 0.8333, 0.4997], ["Ga", 0.5, 0.0, 0.4997], ["Ga", 0.6667, 0.3333, 0.4997], ["Ga", 0.8333, 0.6667, 0.4997], ["Ga", 0.8333, 0.1667, 0.4997], ["N", 0.1667, 0.6667, 0.4857], ["N", 0.3333, 1.0, 0.4857], ["N", 0.1667, 0.1667, 0.4857], ["N", 0.3333, 0.5, 0.4857], ["N", 0.5, 0.8333, 0.4857], ["N", 0.5, 0.3333, 0.4857], ["N", 0.6667, 0.6667, 0.4857], ["N", 0.8333, 1.0, 0.4857], ["N", 0.6667, 0.1667, 0.4857], ["N", 0.8333, 0.5, 0.4857], ["N", 0.0, 0.8333, 0.4857], ["N", 1.0, 0.3333, 0.4857], ["Ga", 0.1667, 0.6667, 0.443], ["Ga", 0.3333, 1.0, 0.443], ["Ga", 0.1667, 0.1667, 0.443], ["Ga", 0.3333, 0.5, 0.443], ["Ga", 0.5, 0.8333, 0.443], ["Ga", 0.5, 0.3333, 0.443], ["Ga", 0.6667, 0.6667, 0.443], ["Ga", 0.8333, 1.0, 0.443], ["Ga", 0.6667, 0.1667, 0.443], ["Ga", 0.8333, 0.5, 0.443], ["Ga", 0.0, 0.8333, 0.443], ["Ga", 1.0, 0.3333, 0.443], ["N", 0.0, 0.5, 0.429], ["N", 0.1667, 0.8333, 0.429], ["N", 0.0, 0.0, 0.429], ["N", 0.1667, 0.3333, 0.429], ["N", 0.3333, 0.6667, 0.429], ["N", 0.3333, 0.1667, 0.429], ["N", 0.5, 0.5, 0.429], ["N", 0.6667, 0.8333, 0.429], ["N", 0.5, 0.0, 0.429], ["N", 0.6667, 0.3333, 0.429], ["N", 0.8333, 0.6667, 0.429], ["N", 0.8333, 0.1667, 0.429], ["Ga", 0.0, 0.5, 0.3862], ["Ga", 0.1667, 0.8333, 0.3862], ["Ga", 0.0, 0.0, 0.3862], ["Ga", 0.1667, 0.3333, 0.3862], ["Ga", 0.3333, 0.6667, 0.3862], ["Ga", 0.3333, 0.1667, 0.3862], ["Ga", 0.5, 0.5, 0.3862], ["Ga", 0.6667, 0.8333, 0.3862], ["Ga", 0.5, 0.0, 0.3862], ["Ga", 0.6667, 0.3333, 0.3862], ["Ga", 0.8333, 0.6667, 0.3862], ["Ga", 0.8333, 0.1667, 0.3862], ["N", 0.1667, 0.6667, 0.3722], ["N", 0.3333, 1.0, 0.3722], ["N", 0.1667, 0.1667, 0.3722], ["N", 0.3333, 0.5, 0.3722], ["N", 0.5, 0.8333, 0.3722], ["N", 0.5, 0.3333, 0.3722], ["N", 0.6667, 0.6667, 0.3722], ["N", 0.8333, 1.0, 0.3722], ["N", 0.6667, 0.1667, 0.3722], ["N", 0.8333, 0.5, 0.3722], ["N", 0.0, 0.8333, 0.3722], ["N", 1.0, 0.3333, 0.3722], ["H", 0.3333, 1.0, 0.3499], ["H", 0.1667, 0.1667, 0.3499], ["H", 0.3333, 0.5, 0.3499], ["H", 0.5, 0.8333, 0.3499], ["H", 0.6667, 0.6667, 0.3499], ["H", 0.6667, 0.1667, 0.3499], ["H", 0.8333, 0.5, 0.3499], ["H", 0.0, 0.8333, 0.3499], ["H", 1.0, 0.3333, 0.3499], ["Ga", 0.0, 0.5007, 0.9983], ["Ga", 0.164, 0.8352, 0.0011], ["Ga", 0.9995, 0.0068, 0.0044], ["Ga", 0.1645, 0.3398, 0.9985], ["Ga", 0.3283, 0.6666, 0.9969], ["Ga", 0.333, 0.1673, 0.0], ["Ga", 0.4937, 0.4953, 0.9983], ["Ga", 0.6667, 0.831, 0.9991], ["Ga", 0.5008, 0.001, 0.0003], ["Ga", 0.6649, 0.3318, 0.0017], ["Ga", 0.8358, 0.6717, 0.0023], ["Ga", 0.8345, 0.1676, 0.9967], ["N", 0.1646, 0.6682, 0.0131], ["N", 0.3325, 0.9999, 0.0138], ["N", 0.1709, 0.1742, 0.0138], ["N", 0.3341, 0.5056, 0.0132], ["N", 0.4978, 0.8324, 0.0124], ["N", 0.4984, 0.3327, 0.0141], ["N", 0.6636, 0.6626, 0.0136], ["N", 0.8287, 0.001, 0.0141], ["N", 0.668, 0.166, 0.0139], ["N", 0.8325, 0.5012, 0.0131], ["N", 0.001, 0.8375, 0.016], ["N", 0.996, 0.3343, 0.0136], ["Ga", 0.1667, 0.6662, 0.0562], ["Ga", 0.3335, 0.0001, 0.0567], ["Ga", 0.1685, 0.1694, 0.0567], ["Ga", 0.3336, 0.5012, 0.0558], ["Ga", 0.4991, 0.8325, 0.0558], ["Ga", 0.4998, 0.3339, 0.0567], ["Ga", 0.6653, 0.6657, 0.0564], ["Ga", 0.8313, 0.0006, 0.0567], ["Ga", 0.6678, 0.1661, 0.0565], ["Ga", 0.8339, 0.4999, 0.0565], ["Ga", 0.0004, 0.8336, 0.058], ["Ga", 0.9991, 0.333, 0.056], ["N", 0.0, 0.5, 0.0708], ["N", 0.1667, 0.8333, 0.0708], ["N", 0.0, 0.0, 0.0708], ["N", 0.1667, 0.3333, 0.0708], ["N", 0.3333, 0.6667, 0.0708], ["N", 0.3333, 0.1667, 0.0708], ["N", 0.5, 0.5, 0.0708], ["N", 0.6667, 0.8333, 0.0708], ["N", 0.5, 0.0, 0.0708], ["N", 0.6667, 0.3333, 0.0708], ["N", 0.8333, 0.6667, 0.0708], ["N", 0.8333, 0.1667, 0.0708], ["Ga", 0.0, 0.5, 0.1135], ["Ga", 0.1667, 0.8333, 0.1135], ["Ga", 0.0, 0.0, 0.1135], ["Ga", 0.1667, 0.3333, 0.1135], ["Ga", 0.3333, 0.6667, 0.1135], ["Ga", 0.3333, 0.1667, 0.1135], ["Ga", 0.5, 0.5, 0.1135], ["Ga", 0.6667, 0.8333, 0.1135], ["Ga", 0.5, 0.0, 0.1135], ["Ga", 0.6667, 0.3333, 0.1135], ["Ga", 0.8333, 0.6667, 0.1135], ["Ga", 0.8333, 0.1667, 0.1135], ["N", 0.1667, 0.6667, 0.1275], ["N", 0.3333, 1.0, 0.1275], ["N", 0.1667, 0.1667, 0.1275], ["N", 0.3333, 0.5, 0.1275], ["N", 0.5, 0.8333, 0.1275], ["N", 0.5, 0.3333, 0.1275], ["N", 0.6667, 0.6667, 0.1275], ["N", 0.8333, 1.0, 0.1275], ["N", 0.6667, 0.1667, 0.1275], ["N", 0.8333, 0.5, 0.1275], ["N", 0.0, 0.8333, 0.1275], ["N", 1.0, 0.3333, 0.1275], ["Ga", 0.1667, 0.6667, 0.1703], ["Ga", 0.3333, 1.0, 0.1703], ["Ga", 0.1667, 0.1667, 0.1703], ["Ga", 0.3333, 0.5, 0.1703], ["Ga", 0.5, 0.8333, 0.1703], ["Ga", 0.5, 0.3333, 0.1703], ["Ga", 0.6667, 0.6667, 0.1703], ["Ga", 0.8333, 1.0, 0.1703], ["Ga", 0.6667, 0.1667, 0.1703], ["Ga", 0.8333, 0.5, 0.1703], ["Ga", 0.0, 0.8333, 0.1703], ["Ga", 1.0, 0.3333, 0.1703], ["N", 0.0, 0.5, 0.1843], ["N", 0.1667, 0.8333, 0.1843], ["N", 0.0, 0.0, 0.1843], ["N", 0.1667, 0.3333, 0.1843], ["N", 0.3333, 0.6667, 0.1843], ["N", 0.3333, 0.1667, 0.1843], ["N", 0.5, 0.5, 0.1843], ["N", 0.6667, 0.8333, 0.1843], ["N", 0.5, 0.0, 0.1843], ["N", 0.6667, 0.3333, 0.1843], ["N", 0.8333, 0.6667, 0.1843], ["N", 0.8333, 0.1667, 0.1843], ["Ga", 0.0, 0.5, 0.2271], ["Ga", 0.1667, 0.8333, 0.2271], ["Ga", 0.0, 0.0, 0.2271], ["Ga", 0.1667, 0.3333, 0.2271], ["Ga", 0.3333, 0.6667, 0.2271], ["Ga", 0.3333, 0.1667, 0.2271], ["Ga", 0.5, 0.5, 0.2271], ["Ga", 0.6667, 0.8333, 0.2271], ["Ga", 0.5, 0.0, 0.2271], ["Ga", 0.6667, 0.3333, 0.2271], ["Ga", 0.8333, 0.6667, 0.2271], ["Ga", 0.8333, 0.1667, 0.2271], ["N", 0.1667, 0.6667, 0.2411], ["N", 0.3333, 1.0, 0.2411], ["N", 0.1667, 0.1667, 0.2411], ["N", 0.3333, 0.5, 0.2411], ["N", 0.5, 0.8333, 0.2411], ["N", 0.5, 0.3333, 0.2411], ["N", 0.6667, 0.6667, 0.2411], ["N", 0.8333, 1.0, 0.2411], ["N", 0.6667, 0.1667, 0.2411], ["N", 0.8333, 0.5, 0.2411], ["N", 0.0, 0.8333, 0.2411], ["N", 1.0, 0.3333, 0.2411], ["H", 0.3333, 1.0, 0.2633], ["H", 0.1667, 0.1667, 0.2633], ["H", 0.3333, 0.5, 0.2633], ["H", 0.5, 0.8333, 0.2633], ["H", 0.6667, 0.6667, 0.2633], ["H", 0.6667, 0.1667, 0.2633], ["H", 0.8333, 0.5, 0.2633], ["H", 0.0, 0.8333, 0.2633], ["H", 1.0, 0.3333, 0.2633], ["O", 0.5302, 0.5238, 0.6531], ["O", 0.714, 0.4667, 0.7324], ["O", 0.3819, 0.0597, 0.7849], ["O", 0.6459, 0.8324, 0.6517], ["O", 0.6583, 0.808, 0.9594], ["O", 0.8665, 0.2236, 0.8962], ["Si", 0.6091, 0.1831, 0.6761], ["Ho", 0.1487, 0.6797, 0.9289], ["O", 0.2842, 0.7114, 0.7195], ["Ho", 0.4877, 0.6701, 0.6805], ["O", 0.0341, 0.37, 0.6976], ["O", 0.862, 0.718, 0.9617], ["Ho", 0.0005, 0.7061, 0.8177], ["O", 0.9751, 0.5149, 0.7412], ["O", 0.3129, 0.6867, 0.9563], ["O", 0.5259, 0.2266, 0.7002], ["O", 0.4976, 0.642, 0.9131], ["Ho", 0.8407, 0.3538, 0.932], ["O", 0.6626, 0.114, 0.756], ["Ho", 0.7938, 0.2048, 0.7992], ["Si", 0.9281, 0.3412, 0.8698], ["O", 0.3399, 0.0048, 0.732], ["O", 0.8647, 0.645, 0.7736], ["Ho", 0.3089, 0.439, 0.9271], ["Si", 0.3161, 0.8637, 0.8776], ["Ho", 0.5446, 0.226, 0.7515], ["O", 0.5032, 0.0192, 0.9586], ["Si", 0.9008, 0.9587, 0.8365], ["O", 0.9895, 0.289, 0.772], ["O", 0.9444, 0.0578, 0.8656], ["Ho", 0.2129, 0.579, 0.8515], ["O", 0.843, 0.1742, 0.9564], ["O", 0.0024, 0.0008, 0.9644], ["O", 0.3119, 0.4637, 0.8735], ["O", 0.2177, 0.8019, 0.8485], ["O", 0.6195, 0.0039, 0.8156], ["O", 0.8875, 0.1855, 0.6519], ["O", 0.8016, 0.7885, 0.6984], ["O", 0.957, 0.9441, 0.6552], ["Si", 0.0217, 0.3364, 0.6632], ["Si", 0.7634, 0.5655, 0.88], ["Ho", 0.4852, 0.902, 0.7367], ["O", 0.0048, 0.4699, 0.6509], ["O", 0.5211, 0.5394, 0.7125], ["O", 0.8679, 0.5912, 0.8533], ["Si", 0.9983, 0.8627, 0.9503], ["O", 0.7836, 0.5032, 0.9111], ["Ho", 0.7004, 0.0302, 0.8633], ["O", 0.2643, 0.3053, 0.8117], ["O", 0.1652, 0.3689, 0.9602], ["O", 0.4664, 0.99, 0.8651], ["O", 0.1608, 0.3429, 0.6512], ["O", 0.123, 0.5971, 0.8093], ["Ho", 0.3899, 0.8968, 0.814], ["Ho", 0.596, 0.7887, 0.8018], ["O", 0.443, 0.3462, 0.7675], ["O", 0.1743, 0.8149, 0.7754], ["Ho", 0.0924, 0.1789, 0.7825], ["Ho", 0.5161, 0.8336, 0.9316], ["O", 0.6759, 0.3224, 0.6547], ["Ho", 0.5362, 0.6304, 0.8671], ["O", 0.9973, 0.8981, 0.8258], ["O", 0.2413, 0.8918, 0.9047], ["O", 0.8576, 0.6619, 0.6567], ["O", 0.9937, 0.5176, 0.9581], ["O", 0.3211, 0.7304, 0.8929], ["O", 0.1304, 0.0208, 0.7599], ["Ho", 0.1754, 0.2476, 0.861], ["O", 0.3129, 0.6549, 0.6554], ["Si", 0.5072, 0.1641, 0.9475], ["O", 0.9103, 0.069, 0.8099], ["Si", 0.8395, 0.5044, 0.7569], ["O", 0.7129, 0.7898, 0.7637], ["O", 0.1507, 0.2189, 0.9095], ["O", 0.3059, 0.1571, 0.8711], ["Si", 0.4323, 0.374, 0.8027], ["O", 0.4844, 0.4751, 0.958], ["O", 0.1311, 0.8406, 0.9598], ["Ho", 0.1821, 0.6252, 0.7637], ["O", 0.7315, 0.8497, 0.8411], ["O", 0.5167, 0.5483, 0.8032], ["O", 0.5028, 0.3024, 0.8208], ["O", 0.4166, 0.7801, 0.7768], ["O", 0.5026, 0.177, 0.9129], ["Ho", 0.2823, 0.0095, 0.682], ["O", 0.6932, 0.9467, 0.9045], ["Ho", 0.2421, 0.0829, 0.9143], ["Si", 0.9256, 0.8087, 0.6757], ["O", 0.5959, 0.4591, 0.8714], ["O", 0.4324, 0.7223, 0.8374], ["O", 0.7601, 0.366, 0.7777], ["O", 0.4977, 0.0436, 0.6574], ["O", 0.5917, 0.8565, 0.7068], ["Ho", 0.8822, 0.2467, 0.7304], ["O", 0.3042, 0.1573, 0.6535], ["O", 0.0529, 0.8458, 0.699], ["O", 0.0072, 0.9087, 0.917], ["O", 0.3624, 0.1583, 0.9593], ["O", 0.7465, 0.6987, 0.8896], ["Ho", 0.909, 0.8787, 0.7399], ["O", 0.716, 0.1535, 0.6945], ["O", 0.6494, 0.2992, 0.9607], ["O", 0.017, 0.4863, 0.8898], ["O", 0.7789, 0.2677, 0.85], ["Ho", 0.6332, 0.4697, 0.6847], ["Ho", 0.781, 0.9855, 0.6827], ["Ho", 0.6046, 0.5684, 0.7544], ["O", 0.9117, 0.0653, 0.7262], ["Ho", 0.1473, 0.647, 0.6816], ["O", 0.0438, 0.3469, 0.8474], ["Si", 0.2492, 0.9741, 0.7627], ["Ho", 0.6695, 0.6333, 0.9346], ["O", 0.1892, 0.8259, 0.6538], ["Ho", 0.9163, 0.0734, 0.9215], ["Ho", 0.5214, 0.2394, 0.8633]]}, "definitions": "The barrier for holes is the channel's valence edge less the insulator's, and that for electrons is the insulator's conduction edge less the channel's. By our own rule, the glass's valence edge passes over one filled level for every 20 anions, which in oxides usually puts it 0.2 to 0.7 eV under the highest, and with nitrogen can put it further. Its conduction edge passes over up to as many empty levels that are spread over fewer than ten atoms.", "run_times": ["r²SCAN and HSE06 on the channel's crystal in our DFT code (4 atoms): 11 s on 16 vCPUs (Intel Xeon).", "melt, quench and vibrations of the glass with PET-MAD, 6 runs (106 atoms): 1,112 to 1,254 s each on 4 vCPUs (Intel Xeon).", "r²SCAN relaxation of the glass in our DFT code, 6 runs (106 atoms): 149 to 570 s each on 16 vCPUs (Intel Xeon).", "levels of the glass in our DFT code, once with HSE06 and twice with dielectric-dependent PBE0, 6 runs (106 atoms): 219 to 555 s each on 16 vCPUs (AMD EPYC, Intel Xeon).", "melt and quench of the insulator on the channel with PET-MAD, 10 runs (283 atoms): 516 to 6,582 s each on 16 vCPUs (AMD EPYC, Intel Xeon).", "r²SCAN relaxation of the stack in our DFT code, 10 runs (373 atoms): 454 to 994 s each on 16 vCPUs (Intel Xeon)."]}